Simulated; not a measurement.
{"material": "amorphous SiO₂/largely crystalline HfO₂ with an oxide layer of 75% B and 25% Nb", "family": "dipole layers between amorphous silica and largely crystalline hafnia", "design": {"dopant": "Nb", "codopant": "B", "share": 75}, "added_cations_1e14_per_cm2": {"B": 5.44, "Nb": 1.81}, "method": "Learned potentials made this structure. NEP89 quenched the two films, and PET-MAD relaxed them, and then, with every mass set to 25 u, melted the middle of the stack at 5000 K, held it at 3200 K for 4.5 ps, cooled it to 1400 K in 9 ps and then to 100 K, and relaxed it. r²SCAN at 500 eV (PAW, Γ point, dipole correction) then relaxed it for up to 12 steps, towards 0.12 eV/Å. Atoms tagged 0 stayed where the potentials put them, and those tagged 2 moved as one body. The undoped stacks' and crystalline oxides' values were calculated beforehand in the DFT code, with the same PAW files. A threshold shift is the vacuum step of a blank, which is the same stack with a layer of HfO₂, less this stack's.", "check_against_measurements": "This method missed its check: for six elements, differences between mean shifts were 0.32 V off, where 0.25 was allowed and predicting no change gives 0.44. That supports a large change's direction, and not its size. The other quantities are unchecked. No measured shift was compared for B. No measured shift was compared for Nb.", "limits": "There is no silicon channel, gate metal or fixed charge, and the layer was put at the interface by hand. The potentials have no explicit long-range electrostatics. PET-MAD's energies favour large dipoles more than r²SCAN's do, so it probably exaggerates differences between layers. The slab's free faces can set its gap. The melt's height is fixed by an assumed volume for each oxide, which the added thickness mostly repeats.", "note": "This is one small glass. Its step scatters from glass to glass by 0.6 to 1.2 V, depending on the layer, so only the mean of many is a prediction. A state's shares are as the DFT code divides it among the atoms, and another division would give other shares.", "zero_of_the_shifts": "The blank only adds HfO₂ to HfO₂, which should shift nothing, yet its vacuum step lies 0.26 ± 0.05 V from that of the stack with no layer, for an unknown cause. So the zero of these shifts is unsure by about that much, and those from the blank were mostly more negative than the measured ones. This layer's mean shift is negative from the blank and positive from the stack with no layer, so the calculation doesn't show which way it moves a threshold.", "threshold_shift_of_all_cells_V": {"mean": -0.099, "standard_error": 0.079, "cells": 126, "mean_from_the_stack_with_no_layer": 0.168}, "r2SCAN": {"vacuum_step_hafnia_less_silica_eV": -3.422, "slab_gap_eV": 1.171, "highest_filled_state_shares": {"O": 0.94, "Si": 0.06, "Hf": 0.0, "Nb": 0.0, "B": 0.0}, "lowest_empty_state_shares": {"O": 0.33, "Si": 0.01, "Hf": 0.05, "Nb": 0.58, "B": 0.03}, "threshold_shift_V": 2.454, "largest_force_left_eV_per_angstrom": 0.085, "dopants": {"B": {"effective_coordination_number": 2.94, "oxygen_bond_angstrom": 1.365, "share_of_its_oxygens_on_Si": 0.31, "share_of_its_oxygens_on_Hf": 0.44}, "Nb": {"effective_coordination_number": 4.3, "oxygen_bond_angstrom": 1.896, "share_of_its_oxygens_on_Si": 0.4, "share_of_its_oxygens_on_Hf": 0.4}}, "Si_O_Si_bridges": 42, "oxygens_on_one_Si": 13, "O_O_bonds": 0}, "structure_from_the_learned_potentials": {"cell_angstrom": [10.5, 10.5, 29.0], "elements": "O O O Si O O Si O O Si Si Si O O Si Si O Si O Si O Si Si Si O O Si O Si O O O Si Si O O Si O O Si O O Si O O O O O O O O O O Si O Si Si O O Si O O O O O O O O Si O O O O Hf Hf O O O O O O O O Hf Hf O O Hf O O O Hf O O O O Hf Hf O O O O Hf O Hf O O O Hf O Hf Hf O O O O O Hf Hf Hf O O O Hf Hf O O Hf O Hf O O O Hf O Hf O O O O Hf O Hf O O Nb O O O B B B O B Nb O O O B B O O O O O O", "tags": "0110111100111100010000100000110111010111101111010000110011100111100010102121122122212112121111111122221112222122121112211221221112222211211222111111111111111111111111", "positions_angstrom": [[9.99, 1.163, 5.406], [6.733, 1.387, 10.882], [4.762, 9.099, 12.548], [6.334, 0.602, 7.196], [10.147, 8.41, 9.381], [7.048, 5.506, 13.262], [6.582, 5.354, 14.8], [0.86, 10.177, 10.843], [8.33, 4.993, 7.899], [7.31, 4.896, 9.163], [1.181, 2.76, 8.799], [3.494, 7.892, 9.191], [8.905, 0.188, 10.253], [0.424, 3.263, 10.133], [10.016, 8.405, 7.787], [2.273, 7.023, 7.016], [2.165, 5.665, 6.118], [6.134, 5.366, 11.876], [5.89, 4.426, 8.482], [10.462, 2.546, 6.196], [2.137, 4.033, 8.188], [7.879, 7.685, 5.973], [8.917, 4.143, 16.736], [8.198, 4.75, 6.282], [9.816, 9.944, 7.286], [5.176, 10.099, 6.644], [4.969, 8.501, 6.866], [7.59, 0.715, 6.178], [6.218, 2.238, 12.101], [6.59, 5.864, 10.393], [8.616, 7.689, 7.411], [5.455, 7.726, 18.685], [10.455, 5.53, 12.754], [9.924, 9.499, 10.554], [2.608, 6.528, 8.541], [5.078, 4.9, 15.08], [9.007, 10.452, 5.961], [7.883, 0.404, 15.561], [9.729, 4.07, 12.512], [7.717, 1.098, 9.587], [3.258, 0.323, 11.298], [3.49, 7.952, 6.422], [4.056, 7.657, 12.258], [9.436, 8.615, 11.818], [7.985, 2.455, 8.86], [5.074, 1.36, 12.817], [8.546, 9.016, 5.209], [5.766, 3.767, 11.802], [6.987, 0.029, 8.561], [0.841, 7.789, 7.066], [8.214, 6.169, 5.439], [1.482, 3.083, 5.835], [3.521, 7.605, 10.756], [4.074, 0.094, 12.668], [6.249, 7.796, 6.128], [5.566, 3.624, 7.084], [9.932, 4.287, 10.857], [4.933, 6.326, 12.387], [2.082, 1.457, 9.216], [2.477, 4.132, 6.603], [10.492, 2.224, 7.778], [7.552, 4.179, 15.48], [2.696, 9.344, 9.093], [0.266, 5.712, 11.155], [2.83, 7.515, 13.35], [5.664, 2.043, 7.396], [4.088, 3.887, 6.455], [4.992, 8.235, 8.455], [2.225, 0.077, 10.072], [6.736, 4.058, 6.035], [8.467, 4.458, 10.28], [9.41, 3.754, 5.852], [3.645, 0.446, 21.777], [9.347, 0.434, 19.683], [2.232, 5.703, 22.262], [7.887, 4.3, 18.06], [1.862, 6.065, 15.905], [8.853, 2.204, 23.741], [8.855, 9.2, 23.742], [5.006, 5.665, 20.09], [1.117, 0.453, 21.976], [6.368, 3.954, 21.977], [0.796, 9.204, 23.788], [6.341, 5.818, 18.63], [10.149, 0.452, 23.369], [10.154, 2.334, 19.705], [2.423, 5.694, 20.029], [2.234, 9.203, 22.262], [3.038, 1.762, 16.991], [8.854, 5.704, 23.744], [2.243, 9.53, 16.668], [9.114, 4.039, 19.699], [2.375, 2.491, 19.968], [2.56, 4.131, 17.932], [7.737, 5.776, 20.127], [7.016, 6.602, 15.83], [3.734, 7.344, 19.72], [4.05, 3.596, 16.297], [8.897, 7.447, 21.784], [3.603, 9.2, 23.735], [8.897, 0.448, 21.786], [0.795, 2.204, 23.79], [1.36, 9.094, 18.433], [7.596, 2.007, 20.036], [1.252, 5.785, 18.218], [6.369, 0.455, 21.976], [3.644, 3.95, 21.778], [1.116, 3.953, 21.974], [4.897, 7.453, 23.363], [5.037, 4.527, 17.822], [7.485, 9.204, 22.269], [2.232, 2.204, 22.261], [5.895, 0.464, 19.303], [6.043, 2.203, 23.79], [7.798, 9.095, 20.037], [9.001, 2.579, 16.228], [8.35, 10.489, 17.86], [4.896, 0.452, 23.362], [10.149, 3.952, 23.368], [1.374, 2.355, 18.297], [0.596, 0.496, 18.381], [1.118, 7.452, 21.976], [6.37, 7.454, 21.978], [3.857, 3.967, 19.653], [4.897, 3.952, 23.363], [6.044, 5.702, 23.791], [4.108, 8.399, 15.501], [6.514, 9.44, 18.32], [7.942, 7.301, 17.844], [7.484, 2.204, 22.268], [3.602, 2.201, 23.732], [3.604, 5.704, 23.733], [0.797, 5.702, 23.788], [10.149, 7.452, 23.368], [10.33, 9.188, 19.969], [9.197, 7.511, 19.669], [3.646, 7.448, 21.777], [5.327, 2.683, 19.739], [0.114, 7.527, 18.114], [8.894, 3.951, 21.786], [7.484, 5.704, 22.27], [6.043, 9.205, 23.79], [3.828, 0.069, 16.02], [9.216, 5.788, 16.417], [0.797, 8.681, 14.687], [7.32, 2.163, 15.171], [2.593, 9.026, 20.018], [9.582, 6.762, 13.324], [5.532, 2.196, 15.759], [8.712, 10.409, 16.52], [6.242, 1.71, 19.679], [8.14, 6.622, 16.623], [5.559, 10.063, 16.779], [10.061, 9.114, 14.984], [2.46, 7.853, 15.169], [3.317, 0.149, 14.108], [2.451, 3.887, 15.158], [9.83, 9.712, 16.212], [1.814, 5.032, 14.915], [9.364, 8.077, 13.036], [7.349, 2.312, 13.341], [1.18, 5.301, 13.762], [10.431, 4.006, 17.706], [2.631, 7.298, 18.048], [10.284, 5.652, 19.735], [9.043, 8.886, 14.126]]}, "structure_after_r2SCAN": {"cell_angstrom": [10.5, 10.5, 29.0], "elements": "O O O Si O O Si O O Si Si Si O O Si Si O Si O Si O Si Si Si O O Si O Si O O O Si Si O O Si O O Si O O Si O O O O O O O O O O Si O Si Si O O Si O O O O O O O O Si O O O O Hf Hf O O O O O O O O Hf Hf O O Hf O O O Hf O O O O Hf Hf O O O O Hf O Hf O O O Hf O Hf Hf O O O O O Hf Hf Hf O O O Hf Hf O O Hf O Hf O O O Hf O Hf O O O O Hf O Hf O O Nb O O O B B B O B Nb O O O B B O O O O O O", "tags": "0110111100111100010000100000110111010111101111010000110011100111100010102121122122212112121111111122221112222122121112211221221112222211211222111111111111111111111111", "positions_angstrom": [[9.99, 1.163, 5.406], [6.677, 1.27, 10.894], [4.959, 9.174, 12.383], [6.334, 0.602, 7.196], [10.15, 8.444, 9.385], [7.377, 5.61, 13.095], [7.004, 5.475, 14.647], [0.893, 10.205, 10.859], [8.33, 4.993, 7.899], [7.31, 4.896, 9.163], [1.183, 2.765, 8.791], [3.513, 7.87, 9.181], [8.941, 0.252, 10.22], [0.43, 3.286, 10.123], [10.016, 8.405, 7.787], [2.273, 7.023, 7.016], [2.165, 5.665, 6.118], [6.319, 5.419, 11.816], [5.89, 4.426, 8.482], [10.462, 2.546, 6.196], [2.137, 4.033, 8.188], [7.879, 7.685, 5.973], [9.376, 4.269, 16.55], [8.198, 4.75, 6.282], [9.816, 9.944, 7.286], [5.176, 10.099, 6.644], [4.969, 8.501, 6.866], [7.59, 0.715, 6.178], [6.311, 2.257, 12.06], [6.586, 5.918, 10.309], [8.616, 7.689, 7.411], [5.942, 7.893, 18.527], [10.684, 5.59, 12.704], [9.944, 9.557, 10.536], [2.608, 6.528, 8.541], [5.507, 5.033, 14.974], [9.007, 10.452, 5.961], [8.284, 0.548, 15.454], [9.888, 4.165, 12.514], [7.697, 1.126, 9.586], [3.319, 0.377, 11.264], [3.49, 7.952, 6.422], [4.289, 7.699, 12.176], [9.463, 8.7, 11.833], [7.905, 2.558, 9.02], [5.133, 1.457, 12.844], [8.546, 9.016, 5.209], [5.938, 3.817, 11.821], [6.987, 0.029, 8.561], [0.841, 7.789, 7.066], [8.214, 6.169, 5.439], [1.482, 3.083, 5.835], [3.665, 7.521, 10.732], [4.214, 0.134, 12.564], [6.249, 7.796, 6.128], [5.566, 3.624, 7.084], [10.002, 4.372, 10.839], [5.184, 6.403, 12.431], [2.085, 1.46, 9.207], [2.477, 4.132, 6.603], [10.492, 2.224, 7.778], [7.991, 4.295, 15.292], [2.71, 9.318, 9.149], [0.428, 5.754, 11.101], [3.109, 7.565, 13.321], [5.664, 2.043, 7.396], [4.088, 3.887, 6.455], [4.992, 8.235, 8.455], [2.248, 0.092, 10.066], [6.736, 4.058, 6.035], [8.531, 4.638, 10.323], [9.41, 3.754, 5.852], [4.158, 0.612, 21.6], [9.846, 0.606, 19.523], [2.746, 5.869, 22.084], [8.35, 4.442, 17.879], [2.24, 6.164, 15.783], [9.367, 2.37, 23.564], [9.369, 9.366, 23.565], [5.5, 5.832, 19.917], [1.631, 0.619, 21.799], [6.882, 4.12, 21.8], [1.309, 9.37, 23.611], [6.812, 5.986, 18.437], [10.662, 0.618, 23.191], [10.653, 2.505, 19.572], [2.914, 5.858, 19.857], [2.747, 9.368, 22.085], [3.462, 1.893, 16.844], [9.368, 5.87, 23.566], [2.681, 9.694, 16.559], [9.592, 4.19, 19.505], [2.883, 2.647, 19.813], [3.033, 4.277, 17.779], [8.217, 5.937, 19.946], [7.456, 6.698, 15.7], [4.217, 7.495, 19.533], [4.483, 3.743, 16.142], [9.41, 7.613, 21.607], [4.117, 9.366, 23.558], [9.41, 0.614, 21.608], [1.308, 2.37, 23.612], [1.818, 9.25, 18.306], [8.099, 2.183, 19.869], [1.718, 5.934, 18.016], [6.883, 0.621, 21.799], [4.157, 4.116, 21.601], [1.629, 4.119, 21.796], [5.41, 7.619, 23.186], [5.494, 4.687, 17.669], [7.998, 9.37, 22.092], [2.745, 2.37, 22.084], [6.398, 0.634, 19.151], [6.556, 2.369, 23.613], [8.274, 9.244, 19.876], [9.451, 2.708, 16.056], [8.812, 10.692, 17.736], [5.41, 0.618, 23.185], [10.662, 4.118, 23.19], [1.866, 2.501, 18.142], [1.074, 0.652, 18.259], [1.632, 7.618, 21.798], [6.883, 7.62, 21.801], [4.354, 4.131, 19.48], [5.41, 4.118, 23.185], [6.557, 5.868, 23.613], [4.536, 8.509, 15.392], [6.988, 9.618, 18.142], [8.434, 7.462, 17.657], [7.997, 2.37, 22.091], [4.115, 2.367, 23.555], [4.117, 5.87, 23.556], [1.31, 5.868, 23.611], [10.662, 7.618, 23.19], [10.801, 9.34, 19.818], [9.669, 7.663, 19.485], [4.159, 7.614, 21.6], [5.836, 2.86, 19.589], [0.589, 7.685, 17.952], [9.407, 4.117, 21.608], [7.998, 5.87, 22.093], [6.557, 9.371, 23.612], [4.231, 0.204, 15.852], [9.678, 5.912, 16.245], [1.151, 8.734, 14.628], [7.721, 2.291, 15.02], [3.089, 9.177, 19.859], [9.873, 6.847, 13.315], [5.955, 2.32, 15.648], [9.17, 10.622, 16.393], [6.744, 1.882, 19.513], [8.61, 6.751, 16.448], [5.956, 10.212, 16.659], [10.448, 9.223, 14.923], [2.86, 7.998, 15.11], [3.478, 0.069, 14.024], [2.887, 4.021, 15.009], [10.299, 9.95, 16.1], [2.17, 5.13, 14.782], [9.58, 8.149, 13.038], [7.553, 2.305, 13.204], [1.431, 5.328, 13.688], [10.889, 4.137, 17.533], [3.105, 7.448, 17.862], [10.76, 5.801, 19.547], [9.362, 8.948, 14.171]]}, "run_times": ["melt and quench of 2 cells with the learned potential PET-MAD, 64 runs (166 atoms): 2,622 to 7,358 s each on 4 vCPUs (AMD EPYC, Intel Xeon).", "r²SCAN relaxation, 128 runs (166 atoms): 108 to 1,376 s each on 16 vCPUs (AMD EPYC, Intel Xeon).", "HSE06 single point, 4 runs (166 atoms): 600 to 848 s each on 16 vCPUs (AMD EPYC, Intel Xeon)."]}